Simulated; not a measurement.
{"formula": "Sc8Cu2Ga", "space_group": "C2/m", "property": "Bader charges", "method": {"name": "r²SCAN, with Bader's analysis of the density", "program": "our DFT code", "known_error": "In our tests on over 100 crystals, our DFT code's and VASP's mean charges of an element differed by 0.01 e in the median, and by about 0.3 e at most, in perchlorates, where our DFT code's match a calculation with all the electrons."}, "notes": ["A Bader charge is not an oxidation state: in a salt it's usually smaller, and in an alloy it also counts how the atoms share the space.", "Our own script averages the atoms' charges, and gives any maximum of the density on a bond between two like atoms of a non-metal or metalloid to those atoms.", "Electrons between the atoms, as in an electride, count as an atom's unless the density has a maximum there."], "caution": "Some of these results are doubtful; see the notes after them.", "values": {"mean_charges_e": {"Sc": null, "Cu": -1.66, "Ga": -2.28}, "mean_basin_volumes_Å3": {"Sc": 17.5, "Cu": 25.2, "Ga": 32.4}, "electrons_outside_the_atoms_per_formula_unit": null}, "structure": {"cell": {"a": 17.565, "b": 3.298, "c": 8.181, "beta": 103.24}, "sites": [["Sc", "4i", 0.1191, 0, 0.477], ["Sc", "4i", 0.1942, 0, 0.8544], ["Sc", "4i", 0.3699, 0, 0.853], ["Sc", "4i", 0.466, 0, 0.265], ["Cu", "4i", 0.2548, 0, 0.3746], ["Ga", "2a", 0, 0, 0]], "relaxed_in": "r²SCAN", "starting_structure": "a calculated one from the Alexandria database"}, "ground_state": {"method": "r²SCAN", "program": "our DFT code", "energy_above_hull_meV_per_atom": 97, "magnetic_order": "antiferromagnetic", "kind_of_order_is_decided_in_this_method": false}, "notes_on_the_results": {"notes": ["The density has maxima away from the nuclei, whose 0.91 electrons per formula unit belong to no atom.", "Some are so faint that a small change of the density could remove them. Sc has +0.81 e with them and about +0.70 without, so its charge is not settled.", "The basins leave out 3% of the cell, where the density is under 0.001 electrons per bohr³ or belongs to no atom.", "The remaining notes are on the crystal's structure and ground state.", "The magnetic order is undecided, since the lowest states are too close to rank with confidence. DFT often gives a metal weak moments that the real one lacks, so this one's may not be real."]}, "run_times": {"this_property": ["Our DFT code, r²SCAN single point with Bader charges, 2 runs (22 atoms, 240 k-points, spin-polarised): 5.3 to 6.0 min each on 16 vCPUs (AMD EPYC)."]}}